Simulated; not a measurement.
{"formula": "SnO", "space_group": "Pmn2_1", "property": "point defect", "of": {"defect": "O vacancy"}, "method": {"name": "HSE06 supercell at one k-point, with the atoms held where r²SCAN+rVV10 left them after a search in PBEsol, and corrected for its size", "program": "VASP 6.6.1, with our DFT code for the band gap and the permittivities, and pydefect 0.10.1 for the correction", "known_error": "Seven anion vacancies' levels were 0.5 eV from measured ones on average."}, "notes": ["Charges from +2 to 0 were calculated, in a supercell of 48 atoms whose images lie 9.9 Å apart. There, at one mean-value k-point, away from Γ, VASP relaxed seven defect structures with PBEsol, and then, with r²SCAN+rVV10, the best at each charge that the defect held. A relaxation stops, often at its first step in the second functional, once it is predicted to gain under 4 meV more in the first or 8 meV in the second, and that gain is counted. One that runs out of steps may have up to 50 meV left. The size correction (after Kumagai and Oba) uses a static permittivity of 9.5 to 13.9 by axis.", "The remaining notes are on the crystal's structure and ground state.", "A real form can lie above another if it is made at high pressure or temperature. DFT can also misrank two forms, as r²SCAN puts rutile above anatase, and hcp Co above bcc.", "The gap in r²SCAN+rVV10 is typically 20 to 30% too narrow, by our tests."], "caution": "Some of these results are doubtful; see the notes after them.", "structure": {"cell": {"a": 3.303, "b": 5.757, "c": 4.001}, "sites": [["Sn", "2a", 0, 0.2295, 0], ["O", "2a", 0, 0.8936, 0.2156]], "relaxed_in": "r²SCAN+rVV10", "starting_structure": "a calculated one from the Materials Project"}, "values": {"host_band_gap_eV": 2.08, "stable_charges": [2, 1, 0], "further_charges_may_be_stable": true, "transition_levels": [{"charges": "+2/+1", "above_valence_band_eV": 0.64, "below_conduction_band_eV": 1.44}, {"charges": "+1/0", "above_valence_band_eV": 0.77, "below_conduction_band_eV": 1.31}]}, "ground_state": {"method": "r²SCAN+rVV10", "program": "our DFT code", "energy_above_hull_meV_per_atom": 130, "magnetic_order": "none"}, "notes_on_the_results": {"notes": ["VASP then ran HSE06 on three of the defect's structures and on the perfect cell, with the atoms held. Those are the states that were stable in r²SCAN or might become so, and the hybrid hasn't tested any other charge. The valence-band top is the perfect cell's highest level, moved by r²SCAN's step from its k-point to the true top, and the gap of 2.1 eV is HSE06's by our DFT code. These values leave out spin–orbit coupling, which narrows the ground state's gap by 0.08 eV.", "As the Fermi level rises through the gap, the defect's charge goes from +2 to +1, then 0. (+2/+1) lies 0.64 eV above the valence-band top and 1.44 eV below the conduction-band bottom. (+1/0) lies 0.77 eV above the valence-band top and 1.31 eV below the conduction-band bottom. No negative state was found to be stable in the gap.", "Counting from the valence-band top, the study from r²SCAN+rVV10's energies, in the same gap, has (+2/+1) at 0.55 eV; (+1/0) at 0.73 eV.", "At a charge of +2, its 3 nearest Sn (at first 2.12 Å away) move about 0.4 Å outwards. At a charge of +1, with one unpaired electron and 62% of the atoms' spin on two Sn, its 3 nearest Sn (at first 2.12 Å away) move by up to 0.6 Å outwards. At a charge of 0, its 3 nearest Sn (at first 2.12 Å away) move about 0.15 Å inwards.", "No run was made at a negative charge, since the search stops where PBEsol shows no level of the defect's own for more electrons, so such a state isn't ruled out.", "The charge +1 is stable by only 0.07 eV, which is within this method's error, so it may not be stable at all.", "The remaining notes are on the crystal's structure and ground state.", "Another structure of this formula, a measured one (COD 1100021) in space group P4/nmm, lies 91 meV per atom below the crystal."]}, "run_times": {"this_property": ["Our DFT code, r²SCAN single point, 2 runs (4 atoms): 3 s (120 k-points) and 7 s (490 k-points) on 4 vCPUs (Intel Xeon 6975P-C).", "Our DFT code, r²SCAN single point with band energies, 3 runs (4 atoms, 120 k-points): from 3 s (bands at 20 k-points) to 8 s (bands at 151 k-points) on 4 vCPUs, summing to 15 s.", "Our DFT code, HSE06 single point with band energies (4 atoms, 120 k-points, bands at 5 k-points): 32 s on 16 vCPUs (AMD EPYC).", "Our DFT code, r²SCAN single point with band energies (4 atoms, 315 k-points, bands at 4 k-points): 5 s on 4 vCPUs (AMD EPYC).", "Our DFT code, r²SCAN DFPT Γ-point phonons, permittivity and Born charges with their ground state (4 atoms, 180 k-points, further k-points of its own for the field's response): 30 s on 4 vCPUs (Intel Xeon 6975P-C).", "pydefect, finite-size charge corrections, 8 runs: 2 to 3 s each on 4 vCPUs, summing to 17 s.", "Its runs, timed or not, include those on the perfect crystal, and the semilocal search for the defect's structures."]}}